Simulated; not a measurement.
{"formula": "RaMnO3", "space_group": "P6_3/mmc", "property": "relaxed structure and formation energy", "method": {"name": "r²SCAN+U (U = 1.7 eV on Mn)", "program": "dft", "known_error": "On oxides and halides with a U in our tests, it missed measured formation enthalpies by 0.03 eV per atom and volumes by 1% on average."}, "notes": ["DFT took every step of the relaxation. No distortion of lower symmetry was looked for, except any that an order of spins or orbitals brings, so the crystal may be unstable against one.", "The values with spin–orbit coupling rest on a further run, with no atom moved and the spins started along c. All the others leave it out.", "The hull is built from a list of measured and predicted phases of these elements, in the same method. Most of those were relaxed by a learned potential and then loosely by DFT, which in a few left the potential's cell as it was.", "The energies of the metals with a U, and of O₂, F₂ and Cl₂, each have a shift that is fitted to measured formation enthalpies.", "The formation energy is relative to bcc Ra, Mn's fitted energy and O₂'s fitted energy.", "Nearly all the compounds of Ra from which the hull is built are copies of like elements' compounds, so a missing competing phase is likelier than usual.", "Radium has no stable isotope, so this crystal is radioactive.", "Its gap is called direct or indirect in the zone of the magnetic cell, which is twice as large as the crystal's primitive cell and folds its bands.", "In our tests on oxides, the gap in r²SCAN with a U missed measured ones by 0.5 eV on average, and was about as often too wide as too narrow.", "r²SCAN+U can choose the wrong magnetic order, or give one to a crystal that really has none."], "values": {"formation_energy_eV_per_atom": -2.487, "energy_above_hull_meV_per_atom": 0, "band_gap_eV": 2.81, "gap_is_direct": true, "least_direct_gap_eV": 2.81, "density_g_per_cm3": 7.54, "volume_Å3_per_atom": 14.48, "magnetic_order": "antiferromagnetic", "kind_of_order_is_decided_in_this_method": true, "net_moment_μB_per_formula_unit": 0.0, "formation_energy_with_spin_orbit_eV_per_atom": -2.485, "band_gap_with_spin_orbit_eV": 2.81, "dimensions_of_bonding": 3, "is_polar": false, "nearest_neighbours_Å": {"Mn–O": 1.91, "Ra–O": 2.94}, "neighbours": {"Ra": "12 O (6 at 2.94 and 6 at 3.10 Å) [RaO₁₂ anticuboctahedron]", "Mn": "6 O at 1.91 Å [MnO₆ octahedron, angles 84 to 96°]", "O": "2 Mn at 1.91 Å (79° apart) and 4 Ra (2 at 2.94 and 2 at 3.10 Å)"}, "shortest_distances_of_other_pairs_Å": {"Mn–Mn": 2.43, "Ra–Mn": 3.6}, "lowest_mixture_of_other_formulas": [{"formula": "Ra6Mn5O16", "space_group": "Cmce", "share_of_atoms": 0.81, "formation_energy_eV_per_atom": -2.506, "structure_is_by_analogy": true}, {"formula": "RaMn8O16", "space_group": "P-1", "share_of_atoms": 0.125, "formation_energy_eV_per_atom": -2.059, "structure_is_by_analogy": true}, {"formula": "Ra3Mn2O8", "space_group": "R-3m", "share_of_atoms": 0.065, "formation_energy_eV_per_atom": -2.388, "structure_is_by_analogy": true}], "energy_above_that_mixture_meV_per_atom": -44}, "structure": {"cell": {"a": 5.861, "c": 4.868}, "sites": [["Ra", "2c", "1/3", "2/3", 0.25], ["Mn", "2a", 0, 0, 0], ["O", "6h", 0.8554, 0.7108, 0.25]], "relaxed_in": "r²SCAN+U (U = 1.7 eV on Mn)", "before_relaxation": {"source": "a guess, made by putting other elements into another crystal's structure, with its cell estimated from like compounds, by learned potentials and a fit to DFT's volumes", "space_group": "P6_3mc", "cell": {"a": 5.881, "c": 4.899}, "sites": [["Ra", "2b", "1/3", "2/3", 0], ["Mn", "2a", 0, 0, 0.2338], ["O", "6c", 0.1484, 0.8516, 0.4836]]}}, "notes_on_the_results": {"notes": ["The crystal's relaxation began in space group P6_3mc with 10 atoms in the primitive cell, and ended within 0.03 Å of the higher symmetry of space group P6_3/mmc.", "Through its 12 O, Ra shares faces with 8 Ra and 6 Mn, and corners with 6 Ra and 6 Mn. Through its 6 O, Mn shares faces with 6 Ra and 2 Mn, and corners with 6 Ra.", "Another structure of this formula, one built by analogy with a form of BaMnO₃, in space group P6_3cm, is level with the crystal, and has nearly the same volume.", "Occupations of the d shells' natural orbitals, out of 1 for each spin, with U = 1.7 eV on Mn: Mn, majority 0.99 × 2, 0.98, 0.49 × 2 and minority 0.34 × 2, 0.16, 0.14 × 2."]}, "run_times": {"relaxation_and_ground_state": ["r²SCAN+U single point, 10 runs: from 7 s (10 atoms, 80 k-points, light settings) to 54 s (10 atoms, 392 k-points, spin-polarised) on 4 vCPUs (Intel Xeon), summing to 5.4 min.", "r²SCAN+U relaxation (10 atoms, 80 k-points, spin-polarised, 10 steps): 4.1 min on 4 vCPUs (Intel Xeon).", "r²SCAN+U relaxation, 3 runs (20 atoms, spin-polarised): from 36 s (144 k-points, 2 steps) to 4.5 min (32 k-points, 16 steps) on 16 vCPUs, summing to 6.3 min.", "r²SCAN+U single point with band energies, 3 runs (20 atoms, spin-polarised): from 14 s (24 k-points, bands at 14 k-points) to 2.2 min (144 k-points, bands at 72 k-points) on 16 vCPUs, summing to 2.7 min.", "r²SCAN+U+SOC single point with band energies (20 atoms, 24 k-points, bands at 14 k-points): 3.0 min on 16 vCPUs (Intel Xeon).", "Together these used 3.8 vCPU-hours."]}}